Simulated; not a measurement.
{"material": "amorphous Ba₃₉Al₃₅Si₂₆ oxide", "family": "silicate glasses and oxynitrides", "design": {"base": "Al", "second": "Si", "second_percent": 26, "third": "Ba", "third_percent": 39, "fourth": null, "fourth_percent": 0, "nitrogen": 0}, "nominal_atomic_percent": {"Al": 14.37, "Ba": 16.02, "O": 58.93, "Si": 10.68}, "method": "One cell of this glass, which learned potentials quenched from the melt and DFT then relaxed. One cell's values scatter about the glass's. Springs kept the hot anions from pairing. So fast a quench leaves more disorder than a real glass has, and the composition may really crystallise or unmix. VASP then calculated the cells in r²SCAN+rVV10 at one k-point, without spin. A cell counts as relaxed if no force is over 0.15 eV/Å. A learned potential proposes how the ions follow a strain or a field, and directions in which it slides are pinned. That can leave one cell's modulus a fifth too high. The moduli are Voigt's averages, an upper bound. Neighbours are counted within 1.32 times the cation's usual distance to its three nearest anions, and their means are over the cations. The mean bond length averages each kind of bond's median. The formation energy is from the elements' crystals and molecules, whose runs had their own cutoff and k-meshes, with no correction. The electrons' responses are plain r²SCAN's. The spectrum is of independent electrons on a finer mesh, with the empty bands raised by HSE06's shift. Tauc's line is fitted where α is 30,000 to 200,000 per cm, and no gap is given where it ends well below the cells' lowest transitions. The index is at 633 nm, from ε∞ in a finite field, with that spectrum's dispersion.", "check_against_measurements": {"summary": "Against measurements on dense films and bulk glasses of oxides and oxynitrides, this method's mean error, and its root-mean-square error in a change, were: density 1% low and 5% (45 cases); Young's modulus 18% low and 21% (29 cases); index 1% high and 3% (34 cases); dielectric constant κ 3% low and 37% (76 cases); Tauc gap 13% low and 23% (31 cases, and 1 with no value). Over amorphous materials of all sorts, they were 1% high and 2% for 50 bond lengths, and 1% high and 13% for 53 coordination numbers. No formation energy or thermal conductivity was compared.", "properties": {"density": {"bar": "met", "least_change_taken_as_resolved": "12%"}, "Young's modulus": {"bar": "missed, with an error in a change of 21% (23% among films), against a bar of 11% and 64% for predicting no change", "least_change_taken_as_resolved": "26%"}, "refractive index": {"bar": "missed, with an error in a change of 4.1% among films, against a bar of 3.5% and 19% for predicting no change", "least_change_taken_as_resolved": "7%"}, "dielectric constant κ": {"bar": "missed, with an error in a change of 37% (45% among films), against a bar of 15% and 90% for predicting no change", "least_change_taken_as_resolved": "57%"}, "Tauc gap": {"bar": "missed, with an error in a change of 23%, against a bar of 9% and 39% for predicting no change", "least_change_taken_as_resolved": "26%"}, "mean bond length": {"bar": "missed, with an error in a change of 2.7% among films, against a bar of 2% and 22% for predicting no change", "least_change_taken_as_resolved": "4%"}, "mean coordination number": {"bar": "missed, with an error in a change of 13% (15% among films), against a bar of 10% and 69% for predicting no change", "least_change_taken_as_resolved": "17%"}}}, "atoms_in_the_cell": {"Al": 14, "Ba": 16, "O": 57, "Si": 10}, "density_g_per_cm3": 3.956, "youngs_modulus_gpa": 60.025, "mean_coordination": 5.325, "mean_bond_length_angstrom": 2.306, "formation_energy_ev_per_atom": -3.23, "static_dielectric_constant": 9.418, "refractive_index": 1.665, "tauc_gap_ev": 5.529, "bulk_modulus_gpa": 38.717, "shear_modulus_gpa": 24.172, "electronic_dielectric_constant": 2.721, "hse06_gap_between_levels_at_gamma_ev": 4.648, "failures": [], "structure_from_the_learned_potential": {"cubic_cell_side_angstrom": 11.688, "positions_angstrom": {"Al": [[3.012, 2.956, 6.598], [4.13, 3.434, 4.041], [6.226, 6.647, 6.971], [0.707, 4.315, 8.067], [3.567, 10.856, 9.883], [4.567, 5.16, 1.927], [6.076, 3.597, 6.3], [10.344, 8.374, 3.422], [0.274, 5.517, 10.715], [7.9, 1.169, 5.42], [7.441, 4.964, 0.47], [8.634, 10.193, 1.53], [9.265, 10.835, 10.267], [11.355, 7.189, 8.388]], "Ba": [[6.409, 0.795, 8.246], [5.497, 1.484, 1.463], [4.675, 8.967, 1.835], [0.389, 9.398, 10.947], [7.594, 5.558, 3.737], [10.522, 10.37, 6.995], [7.406, 9.642, 4.808], [8.538, 7.585, 10.1], [4.458, 4.472, 9.281], [9.128, 4.053, 7.961], [10.114, 2.068, 0.596], [11.303, 3.407, 4.639], [0.918, 1.379, 9.132], [2.502, 8.034, 7.061], [1.502, 6.719, 2.75], [1.479, 10.832, 3.853]], "O": [[9.456, 5.411, 5.569], [7.641, 7.267, 6.127], [2.332, 1.329, 6.546], [2.735, 3.778, 5.071], [2.342, 3.691, 8.052], [5.913, 7.5, 8.49], [4.251, 3.51, 2.267], [11.559, 5.377, 0.743], [11.421, 1.178, 2.931], [7.113, 4.771, 10.417], [7.574, 3.152, 0.552], [6.175, 5.577, 1.443], [4.108, 1.656, 4.071], [0.274, 8.856, 2.994], [3.17, 8.125, 4.307], [9.294, 1.545, 4.422], [5.646, 2.499, 10.49], [4.937, 11.144, 11.046], [4.564, 11.506, 5.95], [2.499, 8.144, 0.47], [10.973, 6.804, 10.07], [6.472, 4.978, 7.33], [8.111, 11.502, 6.488], [9.293, 9.67, 9.011], [4.389, 7.004, 10.549], [7.518, 11.327, 10.393], [4.713, 2.855, 7.096], [9.889, 4.115, 2.398], [8.888, 5.887, 0.729], [3.952, 9.219, 9.242], [9.411, 9.8, 0.037], [6.193, 8.921, 10.683], [4.776, 6.834, 6.002], [11.398, 3.199, 7.162], [0.103, 4.058, 9.766], [7.475, 2.546, 6.42], [6.544, 0.634, 4.357], [3.722, 0.066, 8.372], [10.423, 6.654, 2.79], [10.445, 10.812, 4.365], [1.926, 6.119, 10.417], [0.426, 8.728, 8.31], [5.73, 3.951, 4.641], [2.048, 11.218, 10.539], [10.571, 0.293, 10.292], [3.357, 5.717, 0.835], [8.828, 8.976, 2.74], [9.109, 0.08, 2.19], [0.667, 5.995, 7.603], [6.861, 10.396, 1.073], [4.565, 10.95, 3.289], [5.824, 7.811, 3.785], [9.932, 8.086, 5.187], [8.227, 2.401, 9.7], [9.73, 7.022, 7.67], [2.133, 10.477, 6.46], [4.118, 5.876, 3.478]], "Si": [[6.42, 10.492, 11.195], [5.093, 8.191, 9.681], [3.155, 11.652, 6.836], [10.093, 0.432, 3.494], [4.479, 7.176, 4.425], [2.974, 6.812, 11.411], [9.276, 6.906, 6.114], [10.197, 5.506, 1.662], [7.135, 3.086, 10.615], [4.937, 0.343, 4.427]]}}, "structure_relaxed_by_dft": {"cubic_cell_side_angstrom": 11.651, "positions_angstrom": {"Al": [[3.016, 2.969, 6.572], [4.151, 3.436, 4.041], [6.181, 6.621, 6.947], [0.728, 4.317, 8.057], [3.525, 10.854, 9.892], [4.525, 5.163, 1.89], [6.088, 3.622, 6.249], [10.303, 8.482, 3.44], [0.284, 5.545, 10.688], [7.907, 1.153, 5.399], [7.417, 4.94, 0.478], [8.579, 10.097, 1.479], [9.201, 10.747, 10.157], [11.299, 7.182, 8.383]], "Ba": [[6.356, 0.814, 8.202], [5.418, 1.469, 1.439], [4.737, 8.903, 1.8], [0.375, 9.355, 11.036], [7.591, 5.761, 3.654], [10.511, 10.36, 6.99], [7.438, 9.618, 4.877], [8.463, 7.515, 10.044], [4.464, 4.499, 9.262], [9.115, 4.036, 7.928], [10.074, 2.016, 0.56], [11.293, 3.292, 4.608], [0.914, 1.364, 9.112], [2.489, 8.006, 7.11], [1.469, 6.682, 2.805], [1.625, 10.694, 3.8]], "O": [[9.402, 5.37, 5.527], [7.605, 7.235, 6.121], [2.32, 1.35, 6.501], [2.747, 3.805, 5.048], [2.363, 3.694, 8.036], [5.821, 7.483, 8.453], [4.236, 3.521, 2.278], [11.58, 5.489, 0.759], [11.477, 0.968, 2.965], [7.13, 4.752, 10.381], [7.531, 3.128, 0.568], [6.129, 5.601, 1.396], [4.151, 1.671, 4.085], [0.275, 8.841, 2.866], [3.107, 8.164, 4.376], [9.331, 1.377, 4.398], [5.629, 2.501, 10.429], [4.919, 11.156, 10.998], [4.523, 11.442, 5.934], [2.522, 8.094, 0.571], [10.899, 6.793, 10.052], [6.452, 4.963, 7.344], [8.108, 11.495, 6.52], [9.135, 9.603, 8.879], [4.398, 7.01, 10.584], [7.497, 11.333, 10.336], [4.725, 2.847, 7.031], [10.021, 4.062, 2.359], [8.872, 5.831, 0.776], [3.894, 9.213, 9.267], [9.315, 9.694, 11.611], [6.177, 8.93, 10.63], [4.725, 6.783, 5.985], [11.388, 3.19, 7.153], [0.14, 4.064, 9.767], [7.482, 2.562, 6.346], [6.548, 0.577, 4.361], [3.646, 0.081, 8.365], [10.363, 6.664, 2.829], [10.299, 10.514, 4.246], [1.899, 6.229, 10.331], [0.393, 8.731, 8.331], [5.725, 4.048, 4.608], [2.04, 11.219, 10.625], [10.542, 0.204, 10.188], [3.294, 5.584, 0.756], [8.722, 8.877, 2.697], [9.146, 0.005, 2.1], [0.67, 5.999, 7.601], [6.826, 10.403, 1.056], [4.511, 10.927, 3.253], [5.787, 7.887, 3.848], [9.896, 8.052, 5.19], [8.242, 2.375, 9.692], [9.694, 6.951, 7.656], [2.074, 10.448, 6.466], [4.087, 6.012, 3.368]], "Si": [[6.399, 10.501, 11.138], [5.054, 8.188, 9.672], [3.11, 11.621, 6.816], [10.097, 0.263, 3.441], [4.429, 7.221, 4.433], [2.956, 6.788, 11.399], [9.243, 6.861, 6.101], [10.219, 5.514, 1.689], [7.128, 3.067, 10.58], [4.934, 0.322, 4.414]]}}, "run_times": ["melt and quench on the learned potential PET-MAD-S 1.6 (with VASP's single points, to correct its pressure), 6 runs (95 to 100 atoms): 5,259 to 7,315 s each on 4 vCPUs (AMD EPYC).", "r²SCAN+rVV10 relaxation in VASP, 6 runs (95 to 100 atoms): 296 to 1,931 s each on 16 vCPUs (AMD EPYC).", "r²SCAN response to a field in VASP, 4 runs (95 to 100 atoms): 1,229 to 2,161 s each on 16 vCPUs (AMD EPYC).", "r²SCAN+rVV10 force constants in VASP, 4 runs (95 to 100 atoms): 548 to 1,442 s each on 16 vCPUs (AMD EPYC).", "r²SCAN+rVV10 elastic constants in VASP, 6 runs (95 to 100 atoms): 780 to 2,576 s each on 16 vCPUs (AMD EPYC, Intel Xeon).", "HSE06 levels in VASP, 4 runs (95 to 100 atoms): 224 to 350 s each on 16 vCPUs (AMD EPYC, Intel Xeon).", "r²SCAN optical spectrum in VASP, 4 runs (95 to 100 atoms): 326 to 1,213 s each on 16 vCPUs (AMD EPYC, Intel Xeon)."]}